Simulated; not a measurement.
{"formula": "Ce3Pd3Bi4", "space_group": "I-43d", "property": "magnetic order and moments", "units": {"net spin moment": "μB per formula unit", "spin moment of Ce": "μB"}, "notes": ["An atom's calculated moment is the spin within a sphere whose radius is about 0.4 of its shortest bond. That isn't what is measured: in an ionic crystal it leaves out part of the ion's spin, a tenth in one test. So no difference from a measured moment is worked out.", "A hybrid's magnetic order is among a few collinear orders from r²SCAN's search.", "A ground state's net spin moment is of the spins alone.", "A ground state's spin moment of Ce is of the spin within an atomic sphere.", "A ground state's magnetic order is among collinear orders.", "The starting structure is a calculated one from the Materials Project, with 20 atoms in the primitive cell.", "Each ground state has the lowest of a few collinear magnetic orders, which needn't be the real crystal's.", "A method without structure_from relaxed the crystal itself. Its time sums all of its runs on this crystal, with any search of magnetic orders. A method with structure_from starts from that ground state, whose runs its time leaves out, and so does one with relaxed_again_from, which then relaxes the crystal by its own method. Runs on elements and free atoms, which many crystals share, are mostly left out too. Machines differ, so like runs' times can differ severalfold. K-points are counted before symmetry."], "calculated": {"the local density approximation": [{"method": "LDA", "program": "our DFT code", "values": {"magnetic order": "none", "net spin moment": 0.0, "spin moment of Ce": 0.0}, "vCPU_hours": 0.94, "longest_run": "Our DFT code, LDA single point with band energies (20 atoms, 4×4×4 k-mesh, bands at 33 k-points): 3.3 min on 4 vCPUs (Intel Xeon)"}], "GGAs": [{"method": "AM05", "program": "VASP 6.6.1", "values": {"magnetic order": "none", "net spin moment": 0.0, "spin moment of Ce": 0.0}}, {"method": "BLYP", "program": "our DFT code", "qualified_as": {"magnetic order": "undecided", "net spin moment": "in its own antiferromagnetic order"}, "values": {"magnetic order": "antiferromagnetic", "net spin moment": 0.0, "spin moment of Ce": 0.74}, "vCPU_hours": 115, "longest_run": "Our DFT code, BLYP single point (20 atoms, 6×6×6 k-mesh, spin-polarised): 44 min on 32 vCPUs (Intel Xeon)"}, {"method": "PBE", "program": "our DFT code", "qualified_as": {"magnetic order": "undecided", "net spin moment": "in its own antiferromagnetic order"}, "values": {"magnetic order": "antiferromagnetic", "net spin moment": 0.0, "spin moment of Ce": 0.39}, "vCPU_hours": 14, "longest_run": "Our DFT code, PBE single point (20 atoms, 3×3×3 k-mesh, spin-polarised, light settings): 10 min on 4 vCPUs (Intel Xeon)"}, {"method": "PBEsol", "program": "our DFT code", "values": {"magnetic order": "none", "net spin moment": 0.0, "spin moment of Ce": 0.0}, "vCPU_hours": 0.96, "longest_run": "Our DFT code, PBEsol single point with band energies (20 atoms, 4×4×4 k-mesh, bands at 34 k-points): 3.5 min on 4 vCPUs (Intel Xeon)"}, {"method": "revPBE", "program": "our DFT code", "qualified_as": {"net spin moment": "in its own antiferromagnetic order"}, "values": {"magnetic order": "antiferromagnetic", "net spin moment": 0.0, "spin moment of Ce": 0.49}, "vCPU_hours": 42, "longest_run": "Our DFT code, revPBE single point (20 atoms, 6×6×6 k-mesh, spin-polarised): 19 min on 32 vCPUs (AMD EPYC)"}, {"method": "RPBE", "program": "our DFT code", "qualified_as": {"net spin moment": "in its own antiferromagnetic order"}, "values": {"magnetic order": "antiferromagnetic", "net spin moment": 0.0, "spin moment of Ce": 0.54}, "vCPU_hours": 57, "longest_run": "Our DFT code, RPBE single point (20 atoms, 6×6×6 k-mesh, spin-polarised): 44 min on 16 vCPUs (Intel Xeon)"}], "GGAs with dispersion forces": [{"method": "optB86b-vdW", "program": "VASP 6.6.1", "values": {"magnetic order": "none", "net spin moment": 0.0, "spin moment of Ce": 0.0}}, {"method": "PBE+D3", "program": "our DFT code", "values": {"magnetic order": "none", "net spin moment": 0.0, "spin moment of Ce": 0.0}, "vCPU_hours": 1.0, "longest_run": "Our DFT code, PBE+D3 single point with band energies (20 atoms, 4×4×4 k-mesh, bands at 34 k-points): 3.7 min on 4 vCPUs (Intel Xeon)"}, {"method": "rev-vdW-DF2", "program": "VASP 6.6.1", "values": {"magnetic order": "none", "net spin moment": 0.0, "spin moment of Ce": 0.0}}, {"method": "revPBE+D3", "program": "our DFT code", "values": {"magnetic order": "none", "net spin moment": 0.0, "spin moment of Ce": 0.0}, "vCPU_hours": 0.87, "longest_run": "Our DFT code, revPBE+D3 single point with band energies (20 atoms, 4×4×4 k-mesh, bands at 34 k-points): 3.5 min on 4 vCPUs (Intel Xeon)"}, {"method": "vdW-DF-cx", "program": "VASP 6.6.1", "values": {"magnetic order": "none", "net spin moment": 0.0, "spin moment of Ce": 0.0}}, {"method": "vdW-DF2", "program": "VASP 6.6.1", "qualified_as": {"magnetic order": "undecided"}, "caution": "Some of these results are doubtful; see the notes after them.", "values": {"magnetic order": "ferrimagnetic", "net spin moment": 0.87, "spin moment of Ce": 0.95}, "notes_on_the_results": {"notes": ["In our runs on such 4f spins, the parallel order and the best opposed one mostly lie within a few meV, so a difference this large probably comes from another filling of the 4f orbitals. It isn't counted as a coupling of the spins, and the order is in doubt."]}}, {"method": "vdW-DF3-opt2", "program": "VASP 6.6.1", "values": {"magnetic order": "none", "net spin moment": 0.0, "spin moment of Ce": 0.0}}], "meta-GGAs": [{"method": "revTPSS", "program": "VASP 6.6.1", "values": {"magnetic order": "none", "net spin moment": 0.0, "spin moment of Ce": 0.0}}, {"method": "r²SCAN", "program": "our DFT code", "qualified_as": {"magnetic order": "undecided"}, "caution": "Some of these results are doubtful; see the notes after them.", "values": {"magnetic order": "ferrimagnetic", "net spin moment": 0.86, "spin moment of Ce": 0.91}, "vCPU_hours": 557, "longest_run": "Our DFT code, r²SCAN relaxation (40 atoms, 48 k-points, spin-polarised, 5 steps): 6.6 h on 32 vCPUs (Intel Xeon)", "notes_on_the_results": {"notes": ["Started afresh as the opposed orders were, parallel spins lie at −68 meV per Ce too, with another filling of the orbitals. So the differences from parallel spins in the list aren't couplings of the spins and aren't counted as such, and the order is in doubt."]}}, {"method": "r²SCAN+D3", "program": "our DFT code", "qualified_as": {"magnetic order": "undecided"}, "caution": "Some of these results are doubtful; see the notes after them.", "values": {"magnetic order": "ferrimagnetic", "net spin moment": 0.8, "spin moment of Ce": 0.89}, "vCPU_hours": 297, "longest_run": "Our DFT code, r²SCAN+D3 relaxation (40 atoms, 48 k-points, spin-polarised, 6 steps): 3.2 h on 32 vCPUs (AMD EPYC)", "notes_on_the_results": {"notes": ["The order that is lowest in the list has no final run to set against this one, so the pattern of the opposed spins is in doubt."]}}, {"method": "r²SCAN+D4", "program": "our DFT code", "qualified_as": {"magnetic order": "undecided", "net spin moment": "in its own antiferromagnetic order"}, "values": {"magnetic order": "antiferromagnetic", "net spin moment": 0.0, "spin moment of Ce": 0.89}, "vCPU_hours": 453, "longest_run": "Our DFT code, r²SCAN+D4 relaxation (40 atoms, 108 k-points, spin-polarised, 4 steps): 3.3 h on 32 vCPUs (Intel Xeon)"}, {"method": "r²SCAN+rVV10", "program": "our DFT code", "qualified_as": {"magnetic order": "undecided"}, "caution": "Some of these results are doubtful; see the notes after them.", "values": {"magnetic order": "ferrimagnetic", "net spin moment": 0.81, "spin moment of Ce": 0.88}, "vCPU_hours": 571, "longest_run": "Our DFT code, r²SCAN+rVV10 single point, with its SCF unconverged (40 atoms, 108 k-points, spin-polarised): 6.3 h on 32 vCPUs (Intel Xeon)", "notes_on_the_results": {"notes": ["Started afresh as the opposed orders were, parallel spins lie at −59 meV per Ce too, with another filling of the orbitals. So the differences from parallel spins in the list aren't couplings of the spins and aren't counted as such, and the order is in doubt."]}}], "hybrid functionals": [{"method": "B3LYP", "program": "Our DFT code and perhaps", "qualified_as": {"magnetic order": "undecided"}, "values": {"magnetic order": "ferrimagnetic", "net spin moment": 0.63, "spin moment of Ce": 1.03}, "vCPU_hours": 813, "longest_run": "Our DFT code, B3LYP relaxation (20 atoms, 2×2×2 k-mesh, spin-polarised, 11 steps): 7.9 h on 16 vCPUs (AMD EPYC)", "notes_on_the_results": {"notes": ["Its relaxed structure has space group R3c, to within 0.1 Å."]}}, {"method": "HSE06", "program": "Our DFT code and perhaps", "qualified_as": {"magnetic order": "undecided"}, "values": {"magnetic order": "ferrimagnetic", "net spin moment": 1.19, "spin moment of Ce": 1.01}, "vCPU_hours": 838, "longest_run": "Our DFT code, HSE06 relaxation (20 atoms, 2×2×2 k-mesh, spin-polarised, 11 steps): 9.7 h on 16 vCPUs (AMD EPYC)", "notes_on_the_results": {"notes": ["Its relaxed structure has space group Fdd2."]}}]}, "without_a_value": [{"methods": ["HSE06+D3 in our DFT code", "PBE0 in our DFT code", "r²SCANh in our DFT code", "r²SCAN0 in our DFT code", "OFR2 in VASP"], "why": "It gave no result. The electrons did not reach self-consistency."}, {"methods": ["HSEsol in our DFT code", "r²SCAN in VASP"], "why": "It gave no result. It was stopped before it finished."}], "notes_on_the_results": {"notes_on_several_methods": [{"methods": ["vdW-DF2", "r²SCAN", "r²SCAN+D3", "r²SCAN+rVV10", "B3LYP", "HSE06"], "note": "Its ground state is ferrimagnetic by opposed spins, unequal in size or number, on sites that are all alike in the starting structure."}]}}